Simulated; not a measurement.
{"formula": "Ca2Mg6Zn", "space_group": "C2/m", "property": "electric field gradients and quadrupole couplings", "method": {"name": "r²SCAN", "program": "dft", "known_error": "In our tests on 74 crystals, 83 quadrupole couplings of various elements lay typically 10% from the measured ones, and within 25% four times in five, though small ones can be far off."}, "notes": ["The gradients are for atoms at rest. Vzz is the tensor's principal value of largest size. A coupling is the size of eQVzz/h, for the isotope's tabulated quadrupole moment Q (Stone, IAEA, INDC(NDS)-0833, 2021). A site's number counts its element's sites in the structure's order."], "caution": "Some of these results are doubtful; see the notes after them.", "values": {"sites": {"Ca": {"Vzz_1e21_V_per_m2": -0.41, "asymmetry": 0.97, "isotope": "43Ca", "quadrupole_coupling_size_MHz": 0.402, "highest_NQR_line_MHz": 0.077}, "Mg1": {"Vzz_1e21_V_per_m2": 0.54, "asymmetry": 0.83, "isotope": "25Mg", "quadrupole_coupling_size_MHz": 2.6, "highest_NQR_line_MHz": 0.708}, "Mg2": {"Vzz_1e21_V_per_m2": 0.54, "asymmetry": 0.99, "isotope": "25Mg", "quadrupole_coupling_size_MHz": 2.62, "highest_NQR_line_MHz": 0.694}, "Zn": {"Vzz_1e21_V_per_m2": -1.96, "asymmetry": 0.62, "Vzz_axis": "at 14° to its shortest bond (to Mg)", "isotope": "67Zn", "quadrupole_coupling_size_MHz": 5.78, "highest_NQR_line_MHz": 1.63}}}, "structure": {"cell": {"a": 10.39, "b": 6.478, "c": 6.906, "beta": 98.51}, "sites": [["Ca", "4i", 0.3393, 0, 0.1177], ["Mg", "4i", 0.1359, 0, 0.6979], ["Mg", "8j", 0.1124, 0.2624, 0.3441], ["Zn", "2a", 0, 0, 0]], "relaxed_in": "r²SCAN", "starting_structure": "a calculated one from the Alexandria database"}, "ground_state": {"method": "r²SCAN", "program": "dft", "energy_above_hull_meV_per_atom": 73, "magnetic_order": "none"}, "notes_on_the_results": {"notes": ["At Zn, a coarser mesh of k-points changes the gradient by 6%.", "At Ca, Mg1 and Mg2, a coarser mesh of k-points may change the gradient by up to a quarter, or by 0.04 × 10²¹ V/m² where it is small.", "Where the asymmetry is near 1, Vzz's sign and axis say little."]}, "run_times": {"this_property": ["r²SCAN single point with electric field gradients, 2 runs (9 atoms): 19 s (840 k-points) and 30 s (1,728 k-points) on 16 vCPUs (AMD EPYC)."]}}